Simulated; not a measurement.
{"formula": "V2MnRu", "space_group": "Fm-3m", "property": "orbital make-up of the electronic states", "method": {"name": "r²SCAN, with Löwdin's projections of the states", "program": "our DFT code", "known_error": "In our tests on 61 crystals, our DFT code and VASP agreed within 0.05 eV on a centre and 1 point on a share nine times in ten, but another choice of orbitals often changes a share by 10 to 60% of itself, and typically moves a centre by 0.1 eV, or by 0.3 for an early metal's d and 0.7 for a metal's p."}, "notes": ["Our DFT code projects the states on free atoms' orbitals, made orthogonal by Löwdin's method, and our own script averages over energy, so counts and shares are approximate.", "A shell's centre is the mean energy of the middle 80% of its filled states, over all its element's atoms, and its marks are the means around their 10% and 90% points. Its count includes its share of the bonds, so a formally empty shell has one too.", "Energies are from the Fermi level, and states are counted down to −12 eV, or −17 for V 3d. A shell may have gaps between its marks, so its centre is a mean and needn't be a level. Weight in a distant band can pull a mark far out, and the centre too.", "Densities of states are of both spins, and are converged to about 5%, except beside narrow peaks and in dips. Those at the Fermi level are averaged over about 0.1 eV, so beside a steep edge they take in its tail.", "The rest of the states lies in shells that aren't named, such as most elements' outer s, or in no orbital, as between the atoms. Most metals' empty p shells aren't projected on, so their neighbours' counts and shares take in part of that weight.", "The remaining notes are on the crystal's structure and ground state.", "r²SCAN can give a metal moments that are too large, or that the real one lacks, and can choose the wrong order."], "structure": {"cell": {"a": 5.989}, "sites": [["V", "8c", 0.25, 0.25, 0.25], ["Mn", "4a", 0, 0, 0], ["Ru", "4b", 0.5, 0.5, 0.5]], "relaxed_in": "r²SCAN", "starting_structure": "a calculated one from the Alexandria database"}, "values": {"filled_shells": {"V 3d": {"electrons_per_atom": 3.9, "centre_eV": -2.46, "lower_mark_eV": -4.5, "upper_mark_eV": -0.6}, "Mn 3d": {"electrons_per_atom": 5.7, "centre_eV": -2.86, "lower_mark_eV": -4.4, "upper_mark_eV": -1.2}, "Ru 4d": {"electrons_per_atom": 7.3, "centre_eV": -3.6, "lower_mark_eV": -4.9, "upper_mark_eV": -1.9}}, "states_at_the_fermi_level_per_eV_per_atom": 0.76, "mean_states_per_eV_per_atom_in_ranges_from_the_fermi_level": {"−1.5 to 0 eV": 0.68, "−0.3 to 0 eV": 0.65, "0 to 0.3 eV": 0.94, "0 to 1.5 eV": 1.41}, "shares_at_the_fermi_level_percent": {"V 3d": 50, "Ru 4d": 19, "Mn 3d": 18, "the rest": 13}, "states_at_the_fermi_level_per_eV_per_atom_of_its_element": {"V 3d": 0.76, "Mn 3d": 0.55, "Ru 4d": 0.59}}, "ground_state": {"method": "r²SCAN", "program": "our DFT code", "energy_above_hull_meV_per_atom": 48, "magnetic_order": "ferrimagnetic"}, "notes_on_the_results": {"notes": ["Within 1.5 eV of the Fermi level the density of states, per eV and atom and averaged over about 0.1 eV, is highest (1.74) at +0.80 eV. Within 1.5 eV of the Fermi level it is lowest (0.36) at −0.70 eV.", "The remaining notes are on the crystal's structure and ground state.", "Another structure of this formula, one from OQMD in space group P4/mmm, lies 14 meV per atom below the crystal."]}, "run_times": {"this_property": ["Our DFT code, r²SCAN single point with density of states (4 atoms, 10×10×10 k-mesh, 19×19×19 k-mesh for the density of states, spin-polarised): 24 s on 4 vCPUs (AMD EPYC)."]}}